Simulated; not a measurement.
{"formula": "CrSn2O5", "space_group": "P-1", "property": "orbital make-up of the electronic states", "method": {"name": "r²SCAN+U (U = 1 eV on Cr), with Löwdin's projections of the states", "program": "our DFT code", "known_error": "In our tests on eleven compounds of Cr to Ni, VASP's U, which acts on other orbitals than our DFT code's, gave the d states 1 to 9 points more of the valence edge, in one made the lowest empty state another band's, and moved the d states' centre up by up to 0.4 eV and the anion's p down by up to 0.6 in the five where those were compared, while another choice of orbitals often changes a share by 10 to 60% of itself."}, "notes": ["Our DFT code projects the states on free atoms' orbitals, made orthogonal by Löwdin's method, and our own script averages over energy, so counts and shares are approximate.", "A shell's centre is the mean energy of the middle 80% of its filled states, over all its element's atoms, and its marks are the means around their 10% and 90% points. Its count includes its share of the bonds, so a formally empty shell has one too.", "What a shell has below the lowest energy that is counted, as in the 2s bands of N, O and F, is left out, so its count can be short.", "Energies are from the Fermi level, and states are counted down to −12 eV, or −17 for Sn 5s. A shell may have gaps between its marks, so its centre is a mean and needn't be a level. Weight in a distant band can pull a mark far out, and the centre too.", "The U lowers the filled states of the shell that it acts on and raises the empty ones, so these figures depend on its size.", "Densities of states are of both spins, and are converged to about 5%, except beside narrow peaks and in dips. Those at the Fermi level are averaged over about 0.1 eV, so beside a steep edge they take in its tail.", "The rest of the states lies in shells that aren't named, such as most elements' outer s, or in no orbital, as between the atoms. Most metals' empty p shells aren't projected on, so their neighbours' counts and shares take in part of that weight.", "These states are calculated without spin–orbit coupling, which would split Sn 5p.", "The remaining notes are on the crystal's structure and ground state.", "r²SCAN+U can choose the wrong magnetic order, or give one to a crystal that really has none.", "With a U, an order of the d orbitals can distort a crystal far more than it really does."], "caution": "The crystal's structure or ground state is in some doubt; see the notes after the results.", "structure": {"cell": {"a": 5.45, "b": 5.788, "c": 7.447, "alpha": 107.42, "beta": 94.76, "gamma": 114.88}, "sites": [["Cr", "1a", 0, 0, 0], ["Cr", "1b", 0, 0, 0.5], ["Sn", "2i", 0.3609, 0.7314, 0.2777], ["Sn", "2i", 0.3641, 0.7373, 0.783], ["O", "2i", 0.0196, 0.3668, 0.1611], ["O", "2i", 0.2334, 0.0085, 0.2327], ["O", "2i", 0.2657, 0.8409, 0.5479], ["O", "2i", 0.3426, 0.3728, 0.6472], ["O", "2i", 0.4322, 0.1725, 0.9373]], "relaxed_in": "r²SCAN+U (U = 1 eV on Cr)", "starting_structure": "a calculated one from the Open Quantum Materials Database"}, "values": {"filled_shells": {"Cr 3d": {"electrons_per_atom": 4.3, "centre_eV": -2.46, "lower_mark_eV": -6.2, "upper_mark_eV": -0.5}, "Sn 5s": {"electrons_per_atom": 0.7, "centre_eV": -9.35, "lower_mark_eV": -10.5, "upper_mark_eV": -4.7}, "Sn 5p": {"electrons_per_atom": 0.9, "centre_eV": -6.95, "lower_mark_eV": -8.5, "upper_mark_eV": -5.1}, "O 2p": {"electrons_per_atom": 5.0, "centre_eV": -5.58, "lower_mark_eV": -8.5, "upper_mark_eV": -3.9}}, "states_at_the_fermi_level_per_eV_per_atom": 0.18, "mean_states_per_eV_per_atom_in_ranges_from_the_fermi_level": {"−1.5 to 0 eV": 0.12, "−0.3 to 0 eV": 0.23, "0 to 0.3 eV": 0.068, "0 to 1.5 eV": 0.11}, "shares_at_the_fermi_level_percent": {"Cr 3d": 62, "O 2p": 20, "Sn 5s": 6, "Sn 5p": 2, "the rest": 10}, "states_at_the_fermi_level_per_eV_per_atom_of_its_element": {"Cr 3d": 0.92, "Sn 5s": 0.048, "Sn 5p": 0.014, "O 2p": 0.058}}, "ground_state": {"method": "r²SCAN+U", "program": "our DFT code", "energy_above_hull_meV_per_atom": 206, "magnetic_order": "antiferromagnetic"}, "notes_on_the_results": {"notes": ["Within 1.5 eV of the Fermi level the density of states, per eV and atom and averaged over about 0.1 eV, is highest (0.30) at −1.40 eV. It stays above half of that from −1.48 to −1.27 eV. Unaveraged, it is under 0.002, as in a gap or a very light band, from about −1.32 to −0.92 eV.", "The remaining notes are on the crystal's structure and ground state.", "The crystal's relaxation began in space group C2/c with 16 atoms in the primitive cell, and didn't keep that symmetry.", "The electrons with a U may settle in several states, and this is the lowest that a search found in this cell.", "The ground state's Fermi level lies about 1.0 eV above a gap of about 0.4 eV, with 4 electrons between them for every 32 atoms.", "The crystal comes out as a metal with its U, which suits insulators: a U favours moments, and an order of charges or orbitals that would open a gap can be missed."]}, "run_times": {"this_property": ["Our DFT code, r²SCAN+U single point with density of states (32 atoms, 140 k-points, 840-point k-mesh for the density of states, spin-polarised): 8.1 min on 16 vCPUs (AMD EPYC)."]}}